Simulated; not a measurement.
{"formula": "Sc6Mg5Ag", "space_group": "Cmmm", "property": "plasma frequency and Fermi velocity", "method": {"name": "r²SCAN", "program": "The DFT code and BoltzTraP2 26.3.1", "known_error": "In our tests on 28 metals, its plasma frequencies missed the measured ones by 13% in the median and were mostly too high, most of all in the magnets Fe and FeSn, at 1.7 and 2.6 times the measured."}, "notes": ["BoltzTraP2 interpolated the bands from 2290 irreducible k-points. The sums over the Fermi surface are at 300 K, without spin–orbit coupling. The plasma frequency is Drude's, unscreened. All electrons are taken to have one mean free path λ, which isn't calculated. Correlations that make electrons heavier are left out."], "values": {"plasma_frequency_eV": 3.1, "rms_fermi_velocity_1e5_m_per_s": 3.09, "resistivity_times_mean_free_path_1e-16_ohm_m2": 17.5, "lowest_plasma_frequency_eV": 2.71, "highest_plasma_frequency_eV": 3.35, "resistivity_times_mean_free_path_along_best_axis_1e-16_ohm_m2": 15.1, "resistivity_times_mean_free_path_along_worst_axis_1e-16_ohm_m2": 23.8}, "structure": {"cell": {"a": 5.054, "b": 15.156, "c": 7.081}, "sites": [["Sc", "4k", 0, 0, 0.2595], ["Sc", "8n", 0, 0.3383, 0.2555], ["Mg", "2b", 0.5, 0, 0], ["Mg", "4i", 0, 0.1686, 0], ["Mg", "4j", 0, 0.1725, 0.5], ["Ag", "2c", 0.5, 0, 0.5]], "relaxed_in": "r²SCAN", "starting_structure": "a calculated one from the Alexandria database"}, "ground_state": {"method": "r²SCAN", "program": "dft", "energy_above_hull_meV_per_atom": 15, "magnetic_order": "none"}, "notes_on_the_results": {"notes": ["The plasma frequency is 3.35 eV along b, 3.21 along a and 2.71 along c, with a root mean square of 3.10. On their own k-mesh, these sums have 0.87 states per eV and atom at the Fermi level.", "The resistivity times λ is 15.1 × 10⁻¹⁶ Ω m² along b, 15.8 along a and 23.8 along c, with a harmonic mean of 17.5."]}, "run_times": {"this_property": ["r²SCAN single point with band energies, 10 runs (12 atoms, 162 k-points): from 9 s (bands at 60 k-points) to 42 s (bands at 1,145 k-points) on 16 vCPUs (AMD EPYC), summing to 3.8 min.", "BoltzTraP2, band interpolation and Boltzmann transport, 5 runs (12 atoms): from 3 s (9 bands, 60 irreducible k-points) to 36 s (11 bands, 2,290 irreducible k-points) on 4 vCPUs (AMD EPYC), summing to 53 s.", "Together these used 64 vCPU-minutes."]}}